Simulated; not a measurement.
{"formula": "RaYbSi4N7", "space_group": "P6_3mc", "property": "magnetic ground state among collinear orders", "method": {"name": "r²SCAN", "program": "dft", "known_error": "On compounds of Ce, Yb and the actinides in our tests, it told rightly whether a magnet has a net moment or is an antiferromagnet in 29 of 41, and gave moments to 30 of 43 that have no magnetic order."}, "notes": ["The moments are spins alone, and a site's is that within a sphere whose radius is about 0.4 of its atom's shortest bond.", "The values with spin–orbit coupling rest on a further run, with no atom moved and the spins started along c. All the others leave it out.", "Nearly all the compounds of Ra from which the hull is built are copies of like elements' compounds, so a missing competing phase is likelier than usual.", "r²SCAN binds trivalent Yb too weakly, by about 0.6 eV for each Yb atom beyond its usual error, and divalent YbCl₂ by 0.4, in our tests against measurement. It also puts Yb's filled 4f levels too high, which narrows the gap of a compound of divalent Yb or closes it.", "Beside the open 4f shell of trivalent Ce, Eu or Yb, the gap in r²SCAN usually opens at the 4f levels, and was 4 to 8 times too narrow in our tests on five oxides."], "caution": "Some of these results are doubtful; see the notes after them.", "values": {"magnetic_order": "antiferromagnetic", "kind_of_order_is_decided_in_this_method": true, "net_moment_μB_per_formula_unit": 0.0, "site_moments_μB": {"Yb": [0.9, -0.9]}, "with_spin_orbit": {"sizes_of_spin_moments_μB": {"Yb": 0.83}}, "without_it_on_the_same_k_points": {"sizes_of_spin_moments_μB": {"Yb": 0.9}}, "list_of_orders_from_another_structure_or_filling": [{"order": "the ground state's order (spins opposed in half of the Yb–Yb pairs at 6.05 Å)", "energy_meV_per_magnetic_atom": -207}, {"order": "spins opposed in 2/3 of the Yb–Yb pairs at 6.05 Å", "energy_meV_per_magnetic_atom": -206}, {"order": "spins opposed in 7/12 of the Yb–Yb pairs at 6.05 Å", "energy_meV_per_magnetic_atom": -204}, {"order": "parallel spins", "energy_meV_per_magnetic_atom": 0}]}, "structure": {"cell": {"a": 6.055, "c": 9.87}, "sites": [["Ra", "2b", "1/3", "2/3", 0], ["Yb", "2b", "1/3", "2/3", 0.3741], ["Si", "2a", 0, 0, 0.4523], ["Si", "6c", 0.1743, 0.8257, 0.6844], ["N", "2a", 0, 0, 0.261], ["N", "6c", 0.1533, 0.8467, 0.5117], ["N", "6c", 0.4881, 0.5119, 0.7378]], "relaxed_in": "r²SCAN", "starting_structure": "a guess, made by putting other elements into another crystal's structure, with its cell estimated from like compounds, by learned potentials and a fit to DFT's volumes"}, "ground_state": {"method": "r²SCAN", "program": "dft", "energy_above_hull_meV_per_atom": 0}, "notes_on_the_results": {"notes": ["By their coarse meshes of k-points, the list's energies can be several meV off.", "Spins are opposed in half of the Yb–Yb pairs at 6.05 Å and in all at 8.56 Å. The spins form (100) layers 1.8 to 3.5 Å apart, two up and two down. With its spins parallel, the net moment is 1.00 μB per formula unit, which counts the spin outside the spheres too.", "This is the lowest state found from nine collinear starts. The list's distances and energies, per Yb, are from rougher runs with fewer k-points, on the structure to which parallel spins first relaxed. With the two compared states relaxed and with the full k-points, this state lies 4.0 meV per Yb below parallel spins. The list leaves out further states, from +0.7 up. In the list, the state at 0 is a metal.", "Parallel spins gain 205 meV per Yb on leaving the crystal's symmetry, under which the electrons share a degenerate level's orbitals equally. That comes from filling some of those orbitals rather than others, together with the distortion, and mostly from the filling if the atoms hardly move. The comparison of the orders allows for it.", "Spin–orbit coupling, which the search of orders leaves out, splits an f shell's levels by itself, so the real crystal may gain nothing by distorting.", "The list is from before parallel spins gained 205 meV per Yb, so its differences hold much of that gain, and aren't couplings of the spins.", "The ground state's band edges weren't searched for again with spin–orbit coupling, so its gap with that may be too wide."]}}